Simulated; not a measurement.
{"material": "amorphous Si₅₁Al₂₈P₂₁ oxide", "family": "silicate glasses and oxynitrides", "design": {"base": "Si", "second": "Al", "second_percent": 28, "third": "P", "third_percent": 21, "fourth": null, "fourth_percent": 0, "nitrogen": 0}, "nominal_atomic_percent": {"Al": 9.44, "O": 66.27, "P": 7.08, "Si": 17.2}, "method": "One cell of this glass, which learned potentials quenched from the melt and DFT then relaxed. One cell's values scatter about the glass's. Springs kept the hot anions from pairing. So fast a quench leaves more disorder than a real glass has, and the composition may really crystallise or unmix. VASP then calculated the cells in r²SCAN+rVV10 at one k-point, without spin. A cell counts as relaxed if no force is over 0.15 eV/Å. A learned potential proposes how the ions follow a strain or a field, and directions in which it slides are pinned. That can leave one cell's modulus a fifth too high. The moduli are Voigt's averages, an upper bound. Neighbours are counted within 1.32 times the cation's usual distance to its three nearest anions, and their means are over the cations. The mean bond length averages each kind of bond's median. The formation energy is from the elements' crystals and molecules, whose runs had their own cutoff and k-meshes, with no correction. The electrons' responses are plain r²SCAN's. The spectrum is of independent electrons on a finer mesh, with the empty bands raised by HSE06's shift. Tauc's line is fitted where α is 30,000 to 200,000 per cm, and no gap is given where it ends well below the cells' lowest transitions. The index is at 633 nm, from ε∞ in a finite field, with that spectrum's dispersion.", "check_against_measurements": {"summary": "Against measurements on dense films and bulk glasses of oxides and oxynitrides, this method's mean error, and its root-mean-square error in a change, were: density 1% low and 5% (45 cases); Young's modulus 18% low and 21% (29 cases); index 1% high and 3% (34 cases); dielectric constant κ 3% low and 37% (76 cases); Tauc gap 13% low and 23% (31 cases, and 1 with no value). Over amorphous materials of all sorts, they were 1% high and 2% for 50 bond lengths, and 1% high and 13% for 53 coordination numbers. No formation energy or thermal conductivity was compared.", "properties": {"density": {"bar": "met", "least_change_taken_as_resolved": "12%"}, "Young's modulus": {"bar": "missed, with an error in a change of 21% (23% among films), against a bar of 11% and 64% for predicting no change", "least_change_taken_as_resolved": "26%"}, "refractive index": {"bar": "missed, with an error in a change of 4.1% among films, against a bar of 3.5% and 19% for predicting no change", "least_change_taken_as_resolved": "7%"}, "dielectric constant κ": {"bar": "missed, with an error in a change of 37% (45% among films), against a bar of 15% and 90% for predicting no change", "least_change_taken_as_resolved": "57%"}, "Tauc gap": {"bar": "missed, with an error in a change of 23%, against a bar of 9% and 39% for predicting no change", "least_change_taken_as_resolved": "26%"}, "mean bond length": {"bar": "missed, with an error in a change of 2.7% among films, against a bar of 2% and 22% for predicting no change", "least_change_taken_as_resolved": "4%"}, "mean coordination number": {"bar": "missed, with an error in a change of 13% (15% among films), against a bar of 10% and 69% for predicting no change", "least_change_taken_as_resolved": "17%"}}}, "atoms_in_the_cell": {"Al": 9, "O": 65, "P": 7, "Si": 17}, "density_g_per_cm3": 2.373, "youngs_modulus_gpa": 65.506, "mean_coordination": 4.061, "mean_bond_length_angstrom": 1.645, "formation_energy_ev_per_atom": -2.848, "static_dielectric_constant": 4.283, "refractive_index": 1.495, "tauc_gap_ev": 7.17, "bulk_modulus_gpa": 37.377, "shear_modulus_gpa": 27.115, "electronic_dielectric_constant": 2.211, "hse06_gap_between_levels_at_gamma_ev": 6.345, "failures": [], "structure_from_the_learned_potential": {"cubic_cell_side_angstrom": 11.161, "positions_angstrom": {"Al": [[11.036, 0.509, 5.875], [9.542, 9.09, 8.25], [1.321, 2.742, 6.471], [0.631, 4.776, 2.565], [10.147, 10.975, 1.45], [5.563, 6.578, 7.297], [4.85, 7.754, 0.35], [9.971, 1.433, 8.403], [4.668, 4.845, 1.868]], "O": [[1.772, 6.194, 8.986], [9.874, 10.594, 5.224], [6.91, 10.074, 7.299], [0.596, 1.796, 4.862], [5.158, 10.717, 3.22], [4.652, 10.172, 8.41], [4.526, 2.303, 9.447], [9.701, 8.412, 6.69], [7.204, 3.829, 7.087], [0.859, 4.851, 0.78], [4.0, 9.211, 10.91], [9.537, 2.754, 3.097], [5.248, 8.155, 6.699], [1.868, 8.164, 2.614], [10.828, 0.582, 2.843], [7.363, 3.991, 4.549], [6.868, 1.473, 7.975], [4.747, 3.741, 0.558], [3.967, 1.53, 4.266], [7.117, 10.865, 9.905], [7.692, 4.628, 1.909], [3.174, 8.107, 8.664], [0.217, 0.711, 9.243], [0.905, 4.281, 7.246], [2.341, 3.805, 9.483], [11.088, 9.263, 8.954], [8.06, 7.239, 2.001], [6.607, 3.66, 9.658], [2.723, 10.322, 4.184], [4.156, 5.909, 8.17], [3.595, 6.286, 2.239], [7.926, 6.181, 10.766], [0.921, 10.708, 6.913], [0.464, 11.046, 0.499], [1.603, 5.786, 3.576], [2.421, 1.951, 7.69], [5.217, 3.166, 5.65], [6.878, 6.536, 8.484], [5.89, 5.551, 5.934], [5.188, 8.552, 1.971], [2.254, 10.388, 9.257], [9.533, 9.403, 1.802], [10.157, 5.259, 2.851], [8.515, 8.2, 9.354], [8.916, 2.671, 8.927], [4.323, 3.891, 3.391], [4.771, 10.635, 5.826], [6.493, 10.515, 1.165], [0.597, 8.798, 4.907], [11.002, 4.559, 9.701], [6.358, 1.736, 0.218], [8.793, 0.621, 0.626], [3.752, 6.581, 10.578], [2.724, 3.395, 5.337], [5.775, 6.133, 1.197], [6.279, 7.988, 10.448], [3.045, 7.617, 4.502], [9.657, 4.002, 0.637], [2.428, 1.435, 10.454], [10.784, 1.88, 6.972], [0.937, 3.095, 2.729], [7.227, 9.361, 3.224], [9.332, 8.176, 4.144], [0.197, 2.499, 11.082], [9.058, 11.004, 8.21]], "P": [[6.52, 4.17, 5.72], [6.004, 9.745, 2.376], [2.578, 6.868, 3.191], [11.038, 4.001, 11.144], [4.004, 3.055, 4.638], [3.247, 6.649, 9.146], [7.393, 7.245, 9.729]], "Si": [[0.871, 10.439, 8.477], [3.58, 9.521, 9.427], [4.139, 11.081, 4.441], [7.284, 0.421, 0.187], [1.968, 8.908, 4.143], [7.412, 2.947, 8.449], [7.409, 0.009, 8.36], [8.633, 8.537, 2.756], [7.397, 6.049, 1.178], [2.942, 2.32, 9.164], [0.909, 1.058, 10.737], [5.35, 9.696, 7.029], [5.509, 2.887, 10.605], [9.193, 4.117, 2.296], [1.211, 4.673, 8.737], [11.054, 2.056, 3.358], [10.135, 9.007, 5.276]]}}, "structure_relaxed_by_dft": {"cubic_cell_side_angstrom": 11.143, "positions_angstrom": {"Al": [[11.014, 0.506, 5.872], [9.526, 9.078, 8.26], [1.325, 2.741, 6.452], [0.632, 4.77, 2.564], [10.139, 10.939, 1.44], [5.547, 6.567, 7.285], [4.837, 7.729, 0.36], [9.954, 1.43, 8.396], [4.641, 4.84, 1.858]], "O": [[1.772, 6.187, 8.974], [9.846, 10.582, 5.216], [6.898, 10.066, 7.27], [0.596, 1.792, 4.858], [5.153, 10.68, 3.228], [4.651, 10.162, 8.41], [4.531, 2.292, 9.418], [9.696, 8.405, 6.701], [7.2, 3.818, 7.055], [0.857, 4.844, 0.78], [3.997, 9.198, 10.915], [9.518, 2.736, 3.094], [5.219, 8.145, 6.694], [1.851, 8.158, 2.601], [10.823, 0.569, 2.83], [7.363, 4.014, 4.529], [6.858, 1.475, 7.968], [4.728, 3.731, 0.553], [3.969, 1.538, 4.245], [7.101, 10.83, 9.887], [7.668, 4.601, 1.89], [3.169, 8.101, 8.665], [0.218, 0.714, 9.232], [0.911, 4.282, 7.219], [2.344, 3.796, 9.46], [11.068, 9.248, 8.974], [8.038, 7.214, 1.997], [6.59, 3.677, 9.632], [2.705, 10.324, 4.173], [4.15, 5.902, 8.168], [3.58, 6.286, 2.227], [7.904, 6.169, 10.739], [0.904, 10.677, 6.909], [0.473, 11.017, 0.494], [1.601, 5.787, 3.568], [2.418, 1.941, 7.664], [5.224, 3.163, 5.624], [6.875, 6.525, 8.453], [5.872, 5.539, 5.925], [5.195, 8.527, 1.971], [2.256, 10.381, 9.246], [9.525, 9.37, 1.803], [10.136, 5.241, 2.846], [8.488, 8.187, 9.347], [8.904, 2.674, 8.913], [4.317, 3.897, 3.385], [4.741, 10.634, 5.827], [6.479, 10.506, 1.175], [0.587, 8.789, 4.896], [10.988, 4.533, 9.682], [6.368, 1.739, 0.202], [8.792, 0.601, 0.616], [3.733, 6.565, 10.573], [2.726, 3.391, 5.324], [5.751, 6.119, 1.184], [6.246, 7.962, 10.412], [3.04, 7.617, 4.485], [9.643, 3.989, 0.63], [2.436, 1.435, 10.436], [10.772, 1.877, 6.97], [0.936, 3.088, 2.724], [7.222, 9.343, 3.221], [9.31, 8.146, 4.151], [0.206, 2.494, 11.069], [9.046, 10.983, 8.207]], "P": [[6.517, 4.174, 5.7], [5.999, 9.723, 2.376], [2.568, 6.868, 3.178], [11.024, 3.991, 11.128], [4.004, 3.057, 4.624], [3.242, 6.644, 9.14], [7.369, 7.23, 9.705]], "Si": [[0.868, 10.419, 8.479], [3.579, 9.514, 9.432], [4.128, 11.073, 4.43], [7.275, 0.411, 0.185], [1.956, 8.906, 4.131], [7.4, 2.955, 8.43], [7.394, 0.007, 8.345], [8.62, 8.505, 2.757], [7.373, 6.027, 1.17], [2.948, 2.31, 9.136], [0.918, 1.055, 10.722], [5.333, 9.688, 7.018], [5.504, 2.886, 10.582], [9.166, 4.1, 2.292], [1.213, 4.667, 8.714], [11.039, 2.042, 3.353], [10.111, 8.99, 5.278]]}}, "run_times": ["melt and quench on the learned potential PET-MAD-S 1.6 (with VASP's single points, to correct its pressure), 6 runs (98 to 103 atoms): 3,408 to 11,735 s each on 4 vCPUs (AMD EPYC, Intel Xeon).", "r²SCAN+rVV10 relaxation in VASP, 6 runs (98 to 103 atoms): 200 to 334 s each on 16 vCPUs (AMD EPYC, Intel Xeon).", "r²SCAN response to a field in VASP, 4 runs (98 atoms): 1,182 to 1,738 s each on 16 vCPUs (AMD EPYC).", "r²SCAN+rVV10 force constants in VASP, 4 runs (98 atoms): 383 to 642 s each on 16 vCPUs (AMD EPYC, Intel Xeon).", "r²SCAN+rVV10 elastic constants in VASP, 6 runs (98 to 103 atoms): 788 to 1,083 s each on 16 vCPUs (AMD EPYC, Intel Xeon).", "HSE06 levels in VASP, 4 runs (98 atoms): 112 to 243 s each on 16 vCPUs (AMD EPYC).", "r²SCAN optical spectrum in VASP, 4 runs (98 atoms): 365 to 950 s each on 16 vCPUs (AMD EPYC).", "r²SCAN response to a field in VASP (again, by damped steps, as the Born charges had missed their sum rule) (98 atoms): 2,450 s on 16 vCPUs (AMD EPYC)."]}